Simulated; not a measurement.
{"series": "Ions by the loss of Br from CFₙBr2, in the gas", "what_changes": "the number of F ligands, n", "about": "These values are gathered from the members' own records, and the series may have further members that aren't given here. A pair of members is compared in the methods that have both. The methods disagree on it if two put it in opposite orders, each by more than any stated margin, and it's otherwise too close to tell if one is within that margin. Signs are counted likewise. A percentage is null where the mean size is within the margin. Agreement between methods doesn't show that they're right.", "quantities": [{"quantity": "the threshold at 0 K of dissociative attachment, with the electron on what is lost, in eV", "methods_and_checks": ["A threshold is the least energy that an electron has to bring for the parts at rest, with no barrier or resonance calculated, and a negative one means that the step gives out energy. Single points in PySCF, in a triple-zeta basis with diffuse functions (quadruple zeta for CCSD(T)), on ωB97X-D3(BJ) structures, with a shared spin–orbit shift and, unless the value is vertical, zero-point energy. A member may never have been made. Each ion has the lowest form that any start reached. Other isomers weren't searched for, and may lie lower. Thresholds of attachment aren't checked against measurements."], "members": [{"member": "e⁻ + CBr2 → CBr + Br⁻", "ωB97M-V": -0.6, "PBE0-D3(BJ)": -0.51, "r²SCAN-D4": -0.55, "B2GP-PLYP-D3(BJ)": -0.61, "CCSD(T)": -0.62}, {"member": "e⁻ + CFBr2 → CFBr + Br⁻", "ωB97M-V": -1.43, "PBE0-D3(BJ)": -1.08, "r²SCAN-D4": -1.13, "B2GP-PLYP-D3(BJ)": -1.27, "CCSD(T)": -1.43}, {"member": "e⁻ + CF2Br2 → CF2Br + Br⁻", "ωB97M-V": -0.52, "PBE0-D3(BJ)": -0.6, "r²SCAN-D4": -0.69, "B2GP-PLYP-D3(BJ)": -0.59, "CCSD(T)": -0.54}], "agreement": {"margin": 0.05, "all methods": {"on_each_member's_sign": {"agree": 3, "disagree": 0}, "on_each_pair's_order": {"agree": 2, "disagree": 1}}, "PBE0-D3(BJ) against ωB97M-V": {"on_each_member's_sign": {"agree": 3, "disagree": 0}, "on_each_pair's_order": {"agree": 2, "disagree": 1}, "mean_difference": 0.12, "mean_absolute_difference_as_percent_of_the_mean_size": 20.4, "mean_absolute_difference_in_changes_between_members_as_percent_of_their_mean_size": 47.3}, "r²SCAN-D4 against ωB97M-V": {"on_each_member's_sign": {"agree": 3, "disagree": 0}, "on_each_pair's_order": {"agree": 2, "disagree": 1}, "mean_difference": 0.06, "mean_absolute_difference_as_percent_of_the_mean_size": 20.4, "mean_absolute_difference_in_changes_between_members_as_percent_of_their_mean_size": 51.6}, "B2GP-PLYP-D3(BJ) against ωB97M-V": {"on_each_member's_sign": {"agree": 3, "disagree": 0}, "on_each_pair's_order": {"agree": 2, "disagree": 0, "too_close_to_tell": 1}, "mean_difference": 0.0267, "mean_absolute_difference_as_percent_of_the_mean_size": 9.4, "mean_absolute_difference_in_changes_between_members_as_percent_of_their_mean_size": 25.3}, "CCSD(T) against ωB97M-V": {"on_each_member's_sign": {"agree": 3, "disagree": 0}, "on_each_pair's_order": {"agree": 3, "disagree": 0}, "mean_difference": -0.0133, "mean_absolute_difference_as_percent_of_the_mean_size": 1.6, "mean_absolute_difference_in_changes_between_members_as_percent_of_their_mean_size": 2.2}}}, {"quantity": "the threshold at 0 K of dissociative ionisation, in eV", "methods_and_checks": ["A threshold is the least energy that an electron has to bring for the parts at rest, with no barrier or resonance calculated, and a negative one means that the step gives out energy. Single points in PySCF, in a triple-zeta basis with diffuse functions (quadruple zeta for CCSD(T)), on ωB97X-D3(BJ) structures, with a shared spin–orbit shift and, unless the value is vertical, zero-point energy. A member may never have been made. Each ion has the lowest form that any start reached. Other isomers weren't searched for, and may lie lower. The check that follows covers only the members that are marked as within it. On 16 measured thresholds of dissociative ionisation (of halomethanes, three hydrides and three carbonyls), ωB97M-V is off by a mean of 0.25 eV (2.1%), which passes the limit of 3% that was set beforehand, as do its trends."], "members": [{"member": "e⁻ + CBr2 → CBr⁺ + Br + 2 e⁻", "note": "It's within the check.", "ωB97M-V": 11.32, "PBE0-D3(BJ)": 11.67, "r²SCAN-D4": 11.71, "B2GP-PLYP-D3(BJ)": 11.34, "CCSD(T)": 11.27}, {"member": "e⁻ + CFBr2 → CFBr⁺ + Br + 2 e⁻", "ωB97M-V": 11.64, "PBE0-D3(BJ)": 11.82, "r²SCAN-D4": 11.78, "B2GP-PLYP-D3(BJ)": 11.67, "CCSD(T)": 11.7}, {"member": "e⁻ + CF2Br2 → CF2Br⁺ + Br + 2 e⁻", "note": "It's within the check.", "ωB97M-V": 10.97, "PBE0-D3(BJ)": 11.07, "r²SCAN-D4": 11.07, "B2GP-PLYP-D3(BJ)": 11.0, "CCSD(T)": 11.08}], "agreement": {"margin": 0.05, "all methods": {"on_each_member's_sign": {"agree": 3, "disagree": 0}, "on_each_pair's_order": {"agree": 3, "disagree": 0}}, "PBE0-D3(BJ) against ωB97M-V": {"on_each_member's_sign": {"agree": 3, "disagree": 0}, "on_each_pair's_order": {"agree": 3, "disagree": 0}, "mean_difference": 0.21, "mean_absolute_difference_as_percent_of_the_mean_size": 1.9, "mean_absolute_difference_in_changes_between_members_as_percent_of_their_mean_size": 37.3}, "r²SCAN-D4 against ωB97M-V": {"on_each_member's_sign": {"agree": 3, "disagree": 0}, "on_each_pair's_order": {"agree": 3, "disagree": 0}, "mean_difference": 0.21, "mean_absolute_difference_as_percent_of_the_mean_size": 1.9, "mean_absolute_difference_in_changes_between_members_as_percent_of_their_mean_size": 43.3}, "B2GP-PLYP-D3(BJ) against ωB97M-V": {"on_each_member's_sign": {"agree": 3, "disagree": 0}, "on_each_pair's_order": {"agree": 3, "disagree": 0}, "mean_difference": 0.0267, "mean_absolute_difference_as_percent_of_the_mean_size": 0.2, "mean_absolute_difference_in_changes_between_members_as_percent_of_their_mean_size": 1.5}, "CCSD(T) against ωB97M-V": {"on_each_member's_sign": {"agree": 3, "disagree": 0}, "on_each_pair's_order": {"agree": 3, "disagree": 0}, "mean_difference": 0.04, "mean_absolute_difference_as_percent_of_the_mean_size": 0.6, "mean_absolute_difference_in_changes_between_members_as_percent_of_their_mean_size": 23.9}}}, {"quantity": "the threshold at 0 K of dissociative attachment, with the electron on what remains, in eV", "methods_and_checks": ["A threshold is the least energy that an electron has to bring for the parts at rest, with no barrier or resonance calculated, and a negative one means that the step gives out energy. Single points in PySCF, in a triple-zeta basis with diffuse functions (quadruple zeta for CCSD(T)), on ωB97X-D3(BJ) structures, with a shared spin–orbit shift and, unless the value is vertical, zero-point energy. A member may never have been made. Each ion has the lowest form that any start reached. Other isomers weren't searched for, and may lie lower. Thresholds of attachment aren't checked against measurements."], "members": [{"member": "e⁻ + CBr2 → CBr⁻ + Br", "ωB97M-V": 1.18, "PBE0-D3(BJ)": 1.2, "r²SCAN-D4": 1.15, "B2GP-PLYP-D3(BJ)": 1.16, "CCSD(T)": 1.19}, {"member": "e⁻ + CFBr2 → CFBr⁻ + Br", "ωB97M-V": 0.54, "PBE0-D3(BJ)": 0.77, "r²SCAN-D4": 0.7, "B2GP-PLYP-D3(BJ)": 0.61, "CCSD(T)": 0.56}, {"member": "e⁻ + CF2Br2 → CF2Br⁻ + Br", "ωB97M-V": 0.38, "PBE0-D3(BJ)": 0.61, "r²SCAN-D4": 0.52, "B2GP-PLYP-D3(BJ)": 0.45, "CCSD(T)": 0.42}], "agreement": {"margin": 0.05, "all methods": {"on_each_member's_sign": {"agree": 3, "disagree": 0}, "on_each_pair's_order": {"agree": 3, "disagree": 0}}, "PBE0-D3(BJ) against ωB97M-V": {"on_each_member's_sign": {"agree": 3, "disagree": 0}, "on_each_pair's_order": {"agree": 3, "disagree": 0}, "mean_difference": 0.16, "mean_absolute_difference_as_percent_of_the_mean_size": 22.9, "mean_absolute_difference_in_changes_between_members_as_percent_of_their_mean_size": 26.2}, "r²SCAN-D4 against ωB97M-V": {"on_each_member's_sign": {"agree": 3, "disagree": 0}, "on_each_pair's_order": {"agree": 3, "disagree": 0}, "mean_difference": 0.09, "mean_absolute_difference_as_percent_of_the_mean_size": 15.7, "mean_absolute_difference_in_changes_between_members_as_percent_of_their_mean_size": 23.7}, "B2GP-PLYP-D3(BJ) against ωB97M-V": {"on_each_member's_sign": {"agree": 3, "disagree": 0}, "on_each_pair's_order": {"agree": 3, "disagree": 0}, "mean_difference": 0.04, "mean_absolute_difference_as_percent_of_the_mean_size": 7.6, "mean_absolute_difference_in_changes_between_members_as_percent_of_their_mean_size": 11.3}, "CCSD(T) against ωB97M-V": {"on_each_member's_sign": {"agree": 3, "disagree": 0}, "on_each_pair's_order": {"agree": 3, "disagree": 0}, "mean_difference": 0.0233, "mean_absolute_difference_as_percent_of_the_mean_size": 3.3, "mean_absolute_difference_in_changes_between_members_as_percent_of_their_mean_size": 3.7}}}]}